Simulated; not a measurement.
{"formula": "Ca2Au3Ga4Sb", "space_group": "P-4m2", "property": "electric field gradients and quadrupole couplings", "method": {"name": "r²SCAN", "program": "dft", "known_error": "These runs use's own PAW data, which differ from the ground state's."}, "notes": ["The gradients are for atoms at rest. Vzz is the tensor's principal value of largest size. A coupling is the size of eQVzz/h, for the isotope's tabulated quadrupole moment Q (Stone, IAEA, INDC(NDS)-0833, 2021). A site's number counts its element's sites in the structure's order.", "Spin–orbit coupling is left out, which can move the gradients at and beside Au and Sb. In our tests it moved some heavy elements' by next to nothing, and Bi's in Bi₂Se₃ by over half."], "caution": "Some of these results are doubtful; see the notes after them.", "values": {"sites": {"Ca": {"Vzz_1e21_V_per_m2": 1.81, "asymmetry": 0.29, "isotope": "43Ca", "quadrupole_coupling_size_MHz": 1.78, "highest_NQR_line_MHz": 0.379}, "Au1": {"Vzz_1e21_V_per_m2": -13.7, "asymmetry": 0.0, "Vzz_axis": "along c", "isotope": "197Au", "quadrupole_coupling_size_MHz": 181, "highest_NQR_line_MHz": 90.5}, "Au2": {"Vzz_1e21_V_per_m2": -5.34, "asymmetry": 0.21, "Vzz_axis": "along c (towards a neighbouring Ga)", "isotope": "197Au", "quadrupole_coupling_size_MHz": 70.6, "highest_NQR_line_MHz": 35.6}, "Ga1": {"Vzz_1e21_V_per_m2": -3.62, "asymmetry": 0.0, "isotope": "69Ga", "quadrupole_coupling_size_MHz": 15.0, "highest_NQR_line_MHz": 7.48}, "Ga2": {"Vzz_1e21_V_per_m2": -3.15, "asymmetry": 0.0, "isotope": "69Ga", "quadrupole_coupling_size_MHz": 13.0, "highest_NQR_line_MHz": 6.52}, "Ga3": {"Vzz_1e21_V_per_m2": 4.58, "asymmetry": 0.88, "isotope": "69Ga", "quadrupole_coupling_size_MHz": 18.9, "highest_NQR_line_MHz": 10.6}, "Sb": {"Vzz_1e21_V_per_m2": -19.5, "asymmetry": 0.0, "isotope": "121Sb", "quadrupole_coupling_size_MHz": 257, "highest_NQR_line_MHz": 77.0}}}, "structure": {"cell": {"a": 4.34, "c": 11.248}, "sites": [["Ca", "2g", 0, 0.5, 0.2631], ["Au", "1a", 0, 0, 0], ["Au", "2g", 0, 0.5, 0.629], ["Ga", "1c", 0.5, 0.5, 0.5], ["Ga", "1d", 0, 0, 0.5], ["Ga", "2g", 0, 0.5, 0.8492], ["Sb", "1b", 0.5, 0.5, 0]], "relaxed_in": "r²SCAN", "starting_structure": "a calculated one from the Alexandria database"}, "ground_state": {"method": "r²SCAN", "program": "dft", "energy_above_hull_meV_per_atom": 80, "magnetic_order": "none"}, "notes_on_the_results": {"notes": ["By Löwdin's projections in the DFT code, Au1's d orbitals hold 9.64 electrons, and dxy + dx²−y² − (dxz + dyz)/2 − dz² is +0.02, with z along the axis of Vzz; Au2's d orbitals hold 9.56 electrons, and dxy + dx²−y² − (dxz + dyz)/2 − dz² is 0.00, with z along the axis of Vzz. These counts move charge from anions to cations, so they compare only between sites with like neighbours, and to about 0.03 electron. A positive imbalance makes Vzz more positive, but uneven p orbitals, which aren't counted, often outweigh it.", "The gradient at Au1 and Au2 is less sure than the known error says. Those of linear gold(I) were 11 to 38% too small, and those of square-planar gold(III) up to 1.9 mm/s off, most of all where the measured one is near zero.", "At Ca, Ga1, Ga2, Ga3 and Sb, a coarser mesh of k-points may change the gradient by up to a quarter, or by 0.04 × 10²¹ V/m² where it is small.", "Where the asymmetry is near 1, Vzz's sign and axis say little."]}, "run_times": {"this_property": ["r²SCAN single point with electric field gradients (10 atoms, 1,960 k-points): 92 s on 4 vCPUs (Intel Xeon).", "r²SCAN single point with electric field gradients on a coarser k-mesh as a check (10 atoms, 864 k-points): 87 s on 4 vCPUs (Intel Xeon).", "r²SCAN single point (10 atoms, 384 k-points): 38 s on 4 vCPUs (AMD EPYC).", "Together these used 14 vCPU-minutes."]}}